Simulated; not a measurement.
{"material": "amorphous SiO₂/largely crystalline HfO₂ with an oxide layer of 75% Na and 25% Dy", "family": "dipole layers between amorphous silica and largely crystalline hafnia", "design": {"dopant": "Na", "codopant": "Dy", "share": 25}, "added_cations_1e14_per_cm2": {"Dy": 1.81, "Na": 5.44}, "method": "Learned potentials made this structure. NEP89 quenched the two films, and PET-MAD relaxed them, and then, with every mass set to 25 u, melted the middle of the stack at 5000 K, held it at 3200 K for 4.5 ps, cooled it to 1400 K in 9 ps and then to 100 K, and relaxed it. r²SCAN in our DFT code at 500 eV (PAW, Γ point, dipole correction) then relaxed it for up to 12 steps, towards 0.12 eV/Å. Atoms tagged 0 stayed where the potentials put them, and those tagged 2 moved as one body. The undoped stacks' and crystalline oxides' values were calculated beforehand in our DFT code, with the same PAW files. A threshold shift is the vacuum step of a blank, which is the same stack with a layer of HfO₂, less this stack's. The learned potential is poor for open 4f shells, so it melted Y in place of Dy, and only the DFT relaxation tells the two apart. There Dy is trivalent, with its 4f electrons held in the core, so their levels are left out of the gap.", "check_against_measurements": "This method missed its check: for six elements, differences between mean shifts were 0.32 V off, where 0.25 was allowed and predicting no change gives 0.44. That supports a large change's direction, and not its size. The other quantities are unchecked. Measured with Dy alone, in other stacks: about −0.25 V from a 1 nm cap, of which an unknown share reached the interface (Van Elshocht et al., Journal of Vacuum Science and Technology B 27, 209, 2009). No measured shift was compared for Na.", "limits": "There is no silicon channel, gate metal or fixed charge, and the layer was put at the interface by hand. The potentials have no explicit long-range electrostatics. PET-MAD's energies favour large dipoles more than r²SCAN's do, so it probably exaggerates differences between layers. The slab's free faces can set its gap. The melt's height is fixed by an assumed volume for each oxide, which the added thickness mostly repeats.", "note": "This is one small glass. Its step scatters from glass to glass by 0.6 to 1.2 V, depending on the layer, so only the mean of many is a prediction. A state's shares are as our DFT code divides it among the atoms, and another division would give other shares.", "caution": "Some of these results are doubtful; see the notes after them.", "zero_of_the_shifts": "The blank only adds HfO₂ to HfO₂, which should shift nothing, yet its vacuum step lies 0.26 ± 0.05 V from that of the stack with no layer, for an unknown cause. So the zero of these shifts is unsure by about that much, and those from the blank were mostly more negative than the measured ones.", "threshold_shift_of_all_cells_V": {"mean": -1.34, "standard_error": 0.082, "cells": 127, "mean_from_the_stack_with_no_layer": -1.087}, "r2SCAN": {"vacuum_step_hafnia_less_silica_eV": -1.09, "slab_gap_eV": 4.299, "highest_filled_state_shares": {"Si": 0.02, "O": 0.94, "Hf": 0.03, "Na": 0.01, "Dy": 0.0}, "lowest_empty_state_shares": {"Si": 0.0, "O": 0.4, "Hf": 0.6, "Na": 0.0, "Dy": 0.0}, "threshold_shift_V": -0.282, "largest_force_left_eV_per_angstrom": 0.103, "dopants": {"Dy": {"effective_coordination_number": 6.17, "oxygen_bond_angstrom": 2.347, "share_of_its_oxygens_on_Si": 0.5, "share_of_its_oxygens_on_Hf": 0.71}, "Na": {"effective_coordination_number": 3.79, "oxygen_bond_angstrom": 2.383, "share_of_its_oxygens_on_Si": 0.56, "share_of_its_oxygens_on_Hf": 0.56}}, "Si_O_Si_bridges": 42, "oxygens_on_one_Si": 12, "O_O_bonds": 0}, "structure_from_the_learned_potentials": {"cell_angstrom": [10.5, 10.5, 29.0], "elements": "Si Si Si O Si O Si O O O O Si Si Si Si O O Si O Si Si O O Si O Si O O Si O O Si O Si O Si Si O Si Si Si O O O O O O O O Si O O O O Si O O O O O O O O O O O O O O O O O O Hf Hf O O O O O O O O O Hf O O O O O O O O Hf O O O Hf O Hf O O Hf O Hf Hf Hf O O O Hf O O Hf Hf O O Hf O O Hf Hf O O O Hf Hf O O Hf Hf O Hf O O O O Hf Hf O O Hf O O Na Na Na O Na Na O Dy Na O Dy O O O", "tags": "10111100011101110101110110100110100001000111000001010100100100000101011121111211211122212221211122121122112222222211222211212111121121211212122111111111111111", "positions_angstrom": [[4.331, 7.285, 10.632], [4.583, 10.281, 6.415], [3.324, 3.478, 12.975], [8.764, 2.016, 12.521], [0.851, 9.137, 12.035], [7.04, 7.65, 16.672], [7.96, 3.932, 8.801], [3.571, 0.845, 5.657], [2.392, 4.998, 7.919], [10.389, 10.33, 12.597], [5.762, 6.847, 9.965], [6.779, 6.448, 15.581], [2.43, 1.911, 6.174], [9.665, 0.992, 13.459], [5.003, 2.184, 10.853], [2.754, 0.684, 9.966], [4.439, 0.126, 8.018], [0.755, 3.589, 14.247], [9.932, 1.533, 7.673], [9.458, 5.943, 14.848], [8.124, 2.264, 11.079], [4.461, 7.139, 12.196], [4.771, 2.489, 9.196], [3.489, 10.17, 10.978], [3.877, 3.121, 11.5], [3.667, 1.329, 8.82], [3.151, 6.4, 9.999], [2.744, 3.464, 5.746], [8.448, 7.494, 6.972], [9.134, 7.446, 14.404], [4.747, 0.632, 11.434], [3.612, 7.319, 6.702], [1.422, 3.68, 15.702], [7.721, 10.218, 6.233], [0.664, 5.128, 6.053], [2.115, 6.365, 8.751], [6.062, 6.389, 8.44], [9.961, 4.645, 13.916], [2.249, 4.91, 6.294], [8.604, 1.15, 8.527], [9.87, 1.815, 6.07], [1.719, 3.91, 12.929], [8.961, 6.849, 10.765], [8.488, 3.714, 10.37], [9.361, 3.34, 5.732], [0.924, 1.578, 5.605], [7.606, 2.42, 8.342], [9.434, 7.773, 8.25], [8.337, 8.736, 5.931], [10.001, 7.472, 9.771], [4.711, 6.505, 7.58], [6.527, 2.414, 11.259], [7.852, 10.403, 7.846], [0.352, 8.717, 10.531], [9.651, 4.77, 6.476], [9.295, 4.494, 8.048], [0.672, 6.342, 9.452], [6.132, 10.405, 5.888], [3.072, 6.178, 5.646], [8.048, 5.394, 15.508], [4.128, 8.732, 6.116], [7.008, 7.414, 7.666], [8.808, 6.131, 6.141], [6.715, 4.896, 8.43], [2.352, 7.602, 7.712], [1.003, 7.891, 13.046], [8.712, 0.802, 5.49], [4.071, 8.853, 10.277], [2.51, 1.845, 7.801], [8.709, 1.047, 10.142], [3.445, 2.337, 14.097], [8.762, 0.357, 14.615], [8.678, 1.702, 23.436], [3.322, 7.057, 19.318], [8.487, 0.048, 19.247], [6.396, 7.186, 14.19], [4.511, 10.38, 17.723], [8.648, 3.453, 21.482], [2.162, 1.527, 19.04], [9.677, 1.674, 19.843], [0.993, 8.688, 23.51], [4.633, 8.724, 19.857], [4.665, 1.637, 19.857], [1.642, 6.758, 18.233], [4.802, 5.191, 21.966], [8.681, 8.695, 23.446], [8.645, 10.442, 21.49], [2.13, 8.958, 19.278], [5.922, 3.444, 21.67], [3.432, 1.695, 23.448], [8.651, 6.953, 21.481], [4.434, 3.21, 17.789], [0.678, 6.947, 21.681], [3.242, 3.272, 19.377], [7.117, 10.318, 17.486], [7.337, 1.947, 18.882], [3.434, 8.686, 23.436], [7.392, 6.944, 23.063], [5.452, 5.551, 15.82], [10.058, 5.199, 21.968], [0.196, 2.056, 14.126], [9.938, 5.22, 19.775], [7.386, 3.448, 23.062], [3.399, 6.924, 21.488], [8.419, 6.842, 19.441], [3.348, 0.051, 19.421], [10.058, 8.694, 21.979], [3.392, 10.448, 21.492], [3.393, 3.435, 21.483], [3.432, 5.182, 23.442], [10.058, 1.696, 21.975], [0.991, 1.697, 23.505], [0.988, 5.197, 23.5], [7.389, 10.446, 23.07], [4.408, 6.674, 14.124], [0.256, 6.074, 15.811], [0.67, 3.446, 21.684], [2.143, 10.442, 23.08], [6.242, 8.692, 23.494], [0.671, 10.444, 21.696], [5.76, 1.562, 17.658], [8.608, 3.483, 19.332], [6.237, 5.195, 23.492], [5.888, 2.289, 15.919], [8.678, 5.203, 23.433], [0.37, 5.178, 17.677], [5.808, 8.745, 18.049], [9.564, 7.056, 17.838], [9.754, 10.192, 17.767], [2.141, 6.938, 23.073], [1.624, 7.588, 14.931], [3.421, 8.398, 14.61], [4.801, 1.696, 21.972], [9.812, 8.718, 19.89], [6.239, 1.701, 23.495], [1.825, 4.11, 18.36], [7.396, 5.162, 19.196], [4.81, 8.69, 21.97], [0.498, 8.523, 18.221], [5.917, 10.445, 21.686], [2.809, 5.994, 15.207], [2.142, 3.442, 23.071], [5.924, 6.941, 21.672], [4.124, 5.212, 19.813], [10.309, 5.081, 11.427], [3.696, 0.125, 14.176], [7.421, 7.408, 12.182], [0.681, 8.83, 16.189], [5.57, 5.181, 18.066], [0.544, 1.894, 17.526], [4.542, 7.216, 17.807], [8.794, 9.165, 15.92], [7.921, 2.931, 15.269], [2.377, 9.823, 12.084], [3.835, 3.856, 15.73], [7.304, 8.566, 19.377], [9.508, 3.676, 17.577], [4.249, 4.678, 13.536]]}, "structure_after_r2SCAN": {"cell_angstrom": [10.5, 10.5, 29.0], "elements": "Si Si Si O Si O Si O O O O Si Si Si Si O O Si O Si Si O O Si O Si O O Si O O Si O Si O Si Si O Si Si Si O O O O O O O O Si O O O O Si O O O O O O O O O O O O O O O O O O Hf Hf O O O O O O O O O Hf O O O O O O O O Hf O O O Hf O Hf O O Hf O Hf Hf Hf O O O Hf O O Hf Hf O O Hf O O Hf Hf O O O Hf Hf O O Hf Hf O Hf O O O O Hf Hf O O Hf O O Na Na Na O Na Na O Dy Na O Dy O O O", "tags": "10111100011101110101110110100110100001000111000001010100100100000101011121111211211122212221211122121122112222222211222211212111121121211212122111111111111111", "positions_angstrom": [[4.323, 7.315, 10.647], [4.583, 10.281, 6.415], [3.417, 3.58, 12.999], [8.728, 2.016, 12.553], [0.824, 9.137, 12.005], [7.045, 7.872, 16.722], [7.96, 3.932, 8.801], [3.571, 0.845, 5.657], [2.392, 4.998, 7.919], [10.355, 10.342, 12.535], [5.748, 6.856, 9.963], [6.755, 6.656, 15.64], [2.43, 1.911, 6.174], [9.692, 0.994, 13.455], [4.997, 2.228, 10.859], [2.729, 0.686, 9.944], [4.439, 0.126, 8.018], [0.866, 3.551, 14.306], [9.932, 1.533, 7.673], [9.532, 5.912, 15.12], [8.129, 2.267, 11.084], [4.479, 7.191, 12.213], [4.771, 2.489, 9.196], [3.465, 10.198, 10.982], [3.948, 3.256, 11.5], [3.667, 1.329, 8.82], [3.144, 6.428, 10.006], [2.744, 3.464, 5.746], [8.448, 7.494, 6.972], [9.462, 7.458, 14.663], [4.69, 0.693, 11.44], [3.612, 7.319, 6.702], [1.642, 3.492, 15.689], [7.721, 10.218, 6.233], [0.664, 5.128, 6.053], [2.115, 6.365, 8.751], [6.062, 6.389, 8.44], [10.037, 4.622, 14.168], [2.249, 4.91, 6.294], [8.604, 1.15, 8.527], [9.87, 1.815, 6.07], [1.787, 3.959, 12.974], [8.969, 6.846, 10.771], [8.482, 3.715, 10.373], [9.361, 3.34, 5.732], [0.924, 1.578, 5.605], [7.606, 2.42, 8.342], [9.434, 7.773, 8.25], [8.337, 8.736, 5.931], [10.0, 7.467, 9.766], [4.711, 6.505, 7.58], [6.532, 2.404, 11.263], [7.852, 10.403, 7.846], [0.351, 8.721, 10.493], [9.651, 4.77, 6.476], [9.295, 4.494, 8.048], [0.669, 6.337, 9.444], [6.132, 10.405, 5.888], [3.072, 6.178, 5.646], [8.001, 5.542, 15.592], [4.128, 8.732, 6.116], [7.008, 7.414, 7.666], [8.808, 6.131, 6.141], [6.715, 4.896, 8.43], [2.352, 7.602, 7.712], [0.975, 7.894, 13.005], [8.712, 0.802, 5.49], [4.071, 8.885, 10.291], [2.51, 1.845, 7.801], [8.715, 1.054, 10.144], [3.632, 2.411, 14.065], [8.845, 0.356, 14.649], [8.697, 2.023, 23.631], [3.392, 7.38, 19.518], [8.561, 0.331, 19.389], [6.403, 7.337, 14.218], [4.558, 10.678, 17.888], [8.667, 3.774, 21.677], [2.225, 1.849, 19.245], [9.675, 1.962, 20.035], [1.013, 9.01, 23.705], [4.694, 9.04, 20.031], [4.721, 1.955, 20.046], [1.653, 7.04, 18.589], [4.822, 5.512, 22.161], [8.701, 9.016, 23.641], [8.664, 10.763, 21.685], [2.197, 9.296, 19.411], [5.942, 3.765, 21.865], [3.452, 2.016, 23.643], [8.67, 7.274, 21.676], [4.502, 3.475, 17.92], [0.697, 7.268, 21.876], [3.331, 3.585, 19.53], [7.174, 10.586, 17.638], [7.358, 2.231, 19.024], [3.453, 9.007, 23.631], [7.411, 7.265, 23.258], [5.391, 5.806, 15.905], [10.077, 5.52, 22.162], [0.284, 2.045, 14.022], [9.935, 5.549, 20.02], [7.406, 3.769, 23.257], [3.418, 7.245, 21.683], [8.42, 7.149, 19.643], [3.408, 0.375, 19.608], [10.077, 9.015, 22.174], [3.412, 10.769, 21.686], [3.413, 3.756, 21.678], [3.451, 5.503, 23.637], [10.078, 2.017, 22.17], [1.01, 2.018, 23.7], [1.008, 5.518, 23.695], [7.409, 10.767, 23.265], [4.347, 6.816, 14.176], [0.279, 5.991, 16.151], [0.69, 3.767, 21.879], [2.162, 10.763, 23.275], [6.262, 9.013, 23.689], [0.691, 10.765, 21.891], [5.817, 1.828, 17.768], [8.568, 3.75, 19.536], [6.256, 5.516, 23.687], [5.878, 2.519, 16.003], [8.698, 5.524, 23.628], [0.368, 5.485, 18.107], [5.843, 9.037, 18.18], [9.571, 7.382, 18.034], [9.815, 10.454, 17.89], [2.161, 7.259, 23.268], [1.467, 7.604, 14.965], [3.251, 8.473, 14.627], [4.821, 2.017, 22.167], [9.85, 9.059, 20.066], [6.259, 2.022, 23.69], [1.903, 4.379, 18.472], [7.408, 5.479, 19.359], [4.829, 9.011, 22.165], [0.557, 8.82, 18.402], [5.936, 10.766, 21.881], [2.704, 6.054, 15.137], [2.161, 3.763, 23.266], [5.943, 7.262, 21.866], [4.191, 5.526, 19.992], [10.427, 5.198, 11.55], [3.361, 0.208, 14.185], [7.25, 7.294, 12.063], [0.717, 8.899, 16.341], [5.581, 5.483, 18.161], [0.672, 2.276, 17.643], [4.56, 7.525, 17.96], [8.904, 9.271, 16.101], [7.694, 3.063, 14.852], [2.339, 9.85, 12.072], [3.9, 3.919, 15.772], [7.326, 8.848, 19.517], [9.566, 3.949, 17.873], [4.304, 4.8, 13.587]]}, "notes_on_the_results": {"known_limit": "Where our DFT code holds a lanthanide's 4f shell in the core, it uses pslibrary's PAW files with an added f projector. That projector was set by agreement with VASP, so a repeat in VASP isn't wholly independent. "}, "run_times": ["melt and quench of 2 cells with the learned potential PET-MAD, 64 runs (158 atoms): 2,603 to 5,170 s each on 4 vCPUs (AMD EPYC, Intel Xeon).", "r²SCAN relaxation in our DFT code, 127 runs (158 atoms): 119 to 779 s each on 16 vCPUs (AMD EPYC, Intel Xeon).", "HSE06 single point in our DFT code, 4 runs (158 atoms): 431 to 1,361 s each on 16 vCPUs (AMD EPYC, Intel Xeon)."]}